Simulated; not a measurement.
{"formula": "CaY3Zr2N6", "space_group": "C2/m", "property": "plasma frequency and Fermi velocity", "method": {"name": "r²SCAN", "program": "The DFT code and BoltzTraP2 26.3.1", "known_error": "In our tests on 28 metals, its plasma frequencies missed the measured ones by 13% in the median and were mostly too high, most of all in the magnets Fe and FeSn, at 1.7 and 2.6 times the measured."}, "notes": ["BoltzTraP2 interpolated the bands from 2953 irreducible k-points. The sums over the Fermi surface are at 300 K, without spin–orbit coupling. The plasma frequency is Drude's, unscreened. All electrons are taken to have one mean free path λ, which isn't calculated. Correlations that make electrons heavier are left out."], "structure": {"cell": {"a": 14.674, "b": 3.371, "c": 6.782, "beta": 103.09}, "sites": [["Ca", "2a", 0, 0, 0], ["Y", "2c", 0, 0, 0.5], ["Y", "4i", 0.3348, 0, 0.1656], ["Zr", "4i", 0.3355, 0, 0.6679], ["N", "4i", 0.1708, 0, 0.1017], ["N", "4i", 0.171, 0, 0.5738], ["N", "4i", 0.4894, 0, 0.7359]], "relaxed_in": "r²SCAN", "starting_structure": "a calculated one from the Alexandria database"}, "values": {"plasma_frequency_eV": 3.78, "rms_fermi_velocity_1e5_m_per_s": 7.25, "resistivity_times_mean_free_path_1e-16_ohm_m2": 25.6, "lowest_plasma_frequency_eV": 3.19, "highest_plasma_frequency_eV": 4.1, "resistivity_times_mean_free_path_along_best_axis_1e-16_ohm_m2": 22.2, "resistivity_times_mean_free_path_along_worst_axis_1e-16_ohm_m2": 34.6}, "ground_state": {"method": "r²SCAN", "program": "dft", "energy_above_hull_meV_per_atom": 34, "magnetic_order": "none"}, "notes_on_the_results": {"notes": ["The plasma frequency is 4.10 eV along b, 3.99 at 6° from the normal to the ab plane and 3.19 at 6° from a, with a root mean square of 3.78. On their own k-mesh, these sums have 0.14 states per eV and atom at the Fermi level.", "The resistivity times λ is 22.2 × 10⁻¹⁶ Ω m² along b, 23.3 at 6° from the normal to the ab plane and 34.6 at 6° from a, with a harmonic mean of 25.6."]}, "run_times": {"this_property": ["r²SCAN single point with band energies, 8 runs (12 atoms, 288 k-points): from 11 s (bands at 148 k-points) to 25 s (bands at 1,476 k-points) on 16 vCPUs (AMD EPYC), summing to 2.4 min.", "BoltzTraP2, band interpolation and Boltzmann transport, 4 runs (12 atoms, 2 bands): from 5 s (148 irreducible k-points) to 44 s (2,953 irreducible k-points) on 4 vCPUs (AMD EPYC), summing to 64 s.", "Together these used 43 vCPU-minutes."]}}